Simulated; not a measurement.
{"formula": "CoPt", "space_group": "Cm", "property": "orbital make-up of the electronic states", "method": {"name": "r²SCAN, with Löwdin's projections of the states", "program": "our DFT code", "known_error": "In our tests on 61 crystals, our DFT code and VASP agreed within 0.05 eV on a centre and 1 point on a share nine times in ten, but another choice of orbitals often changes a share by 10 to 60% of itself, and typically moves a centre by 0.1 eV, or by 0.3 for an early metal's d and 0.7 for a metal's p."}, "notes": ["Our DFT code projects the states on free atoms' orbitals, made orthogonal by Löwdin's method, and our own script averages over energy, so counts and shares are approximate.", "A shell's centre is the mean energy of the middle 80% of its filled states, over all its element's atoms, and its marks are the means around their 10% and 90% points. Its count includes its share of the bonds, so a formally empty shell has one too.", "Energies are from the Fermi level, and states are counted down to −12 eV. A shell may have gaps between its marks, so its centre is a mean and needn't be a level. Weight in a distant band can pull a mark far out, and the centre too.", "Densities of states are of both spins, and are converged to about 5%, except beside narrow peaks and in dips. Those at the Fermi level are averaged over about 0.1 eV, so beside a steep edge they take in its tail.", "The rest of the states lies in shells that aren't named, such as most elements' outer s, or in no orbital, as between the atoms. Most metals' empty p shells aren't projected on, so their neighbours' counts and shares take in part of that weight.", "These states are calculated without spin–orbit coupling, which would split Pt 5d.", "The remaining notes are on the crystal's structure and ground state.", "r²SCAN puts the magnetic metals Cr, Fe and Co too low in energy beside many of their compounds, so one that has been made can seem unstable, most of all where that element is among its competing phases.", "r²SCAN can give a metal moments that are too large, or that the real one lacks, and can choose the wrong order."], "caution": "The crystal's structure or ground state is in some doubt; see the notes after the results.", "structure": {"cell": {"a": 9.673, "b": 2.686, "c": 6.405, "beta": 106.09}, "sites": [["Co", "2a", 0, 0, 0], ["Co", "2a", 0.0624, 0, 0.5881], ["Co", "2a", 0.3936, 0, 0.2642], ["Pt", "2a", 0.3555, 0, 0.661], ["Pt", "2a", 0.6659, 0, 0.3192], ["Pt", "2a", 0.719, 0, 0.927]], "relaxed_in": "r²SCAN", "starting_structure": "a calculated one from the Alexandria database"}, "values": {"filled_shells": {"Co 3d": {"electrons_per_atom": 7.6, "centre_eV": -2.85, "lower_mark_eV": -5.2, "upper_mark_eV": -0.8}, "Pt 5d": {"electrons_per_atom": 9.0, "centre_eV": -3.91, "lower_mark_eV": -6.3, "upper_mark_eV": -1.2}}, "states_at_the_fermi_level_per_eV_per_atom": 0.71, "mean_states_per_eV_per_atom_in_ranges_from_the_fermi_level": {"−1.5 to 0 eV": 1.12, "−0.3 to 0 eV": 0.76, "0 to 0.3 eV": 0.81, "0 to 1.5 eV": 0.96}, "shares_at_the_fermi_level_percent": {"Co 3d": 63, "Pt 5d": 25, "the rest": 12}, "states_at_the_fermi_level_per_eV_per_atom_of_its_element": {"Co 3d": 0.89, "Pt 5d": 0.36}}, "ground_state": {"method": "r²SCAN", "program": "our DFT code", "energy_above_hull_meV_per_atom": 49, "magnetic_order": "ferromagnetic"}, "notes_on_the_results": {"notes": ["Within 1.5 eV of the Fermi level the density of states, per eV and atom and averaged over about 0.1 eV, is highest (1.74) at −1.30 eV. Within 1.5 eV of the Fermi level it is lowest (0.33) at the upper end of that range.", "The remaining notes are on the crystal's structure and ground state.", "Another structure of this formula, a measured one (COD 1525472) in space group P4/mmm, lies 47 meV per atom below the crystal."]}, "run_times": {"this_property": ["Our DFT code, r²SCAN single point with density of states (6 atoms, 1,176 k-points, 6,875-point k-mesh for the density of states, spin-polarised): 3.6 min on 16 vCPUs (AMD EPYC)."]}}